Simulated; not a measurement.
{"formula": "K2Cd(SeO3)2", "space_group": "R-3m", "property": "point defect", "of": {"defect": "Cl on O's site"}, "method": {"name": "r²SCAN supercell at one k-point, searched from several starting structures in PBEsol, corrected for its size, and set against HSE06's band edges", "program": "VASP 6.6.1, with our DFT code for the band edges and the permittivity, and pydefect 0.10.1 for the correction"}, "notes": ["Charges from +1 to −1 were calculated, in a supercell of 66 atoms whose images lie 10.7 Å apart. There, at one mean-value k-point, away from Γ, VASP relaxed ten defect structures with PBEsol, and then, with r²SCAN, the best at each charge that the defect held. A relaxation stops, often at its first step in the second functional, once it is predicted to gain under 4 meV more in the first or 8 meV in the second, and that gain is counted. One that runs out of steps may have up to 50 meV left. The size correction (after Kumagai and Oba) uses a static permittivity of 5.0 to 10.4 by axis.", "The remaining notes are on the crystal's structure and ground state.", "The gap in r²SCAN is typically 20 to 30% too narrow, by our tests."], "caution": "Some of these results are doubtful; see the notes after them.", "structure": {"cell": {"a": 5.699, "c": 18.914}, "sites": [["K", "6c", 0, 0, 0.196], ["Cd", "3a", 0, 0, 0], ["Se", "6c", 0, 0, 0.3762], ["O", "18h", 0.1561, 0.8439, 0.5861]], "relaxed_in": "r²SCAN", "starting_structure": "a measured one from the Crystallography Open Database"}, "values": {"host_band_gap_eV": 5.47, "stable_charges": [1, 0, -1], "transition_levels": [{"charges": "+1/0", "above_valence_band_eV": 2.44, "below_conduction_band_eV": 3.02}, {"charges": "0/-1", "above_valence_band_eV": 3.46, "below_conduction_band_eV": 2.0}], "formation_energy_with_fermi_level_at_valence_band_top_eV": {"+1": -0.16, "0": 2.29, "-1": 5.75}, "formation_energy_with_fermi_level_in_mid_gap_eV": 2.29, "growth_for_these_energies": {"favours_the_defect": "most", "chemical_potentials_from_elements_at_0_K_eV": {"Cl": -1.28, "O": -1.18}, "in_equilibrium_with": ["elemental Se", "solid CdSeO₃ from the Materials Project", "solid KCl from the Materials Project", "solid K₂Se₂O₅ from the Materials Project"]}, "unpaired_electrons": {"+1": 0, "0": 1, "-1": 0}, "capture_of_a_carrier": {"charge_before": 1, "captures": "electron", "zero_phonon_line_eV": 3.03, "relaxation_energy_eV": 1.48, "mean_phonon_energy_meV": 55, "huang_rhys_factor": 27.1, "classical_barrier_to_nonradiative_capture_eV": 0.4, "emission_peak_if_radiative_eV": 1.54, "emission_width_at_300_K_eV": 0.76}}, "ground_state": {"method": "r²SCAN", "program": "our DFT code", "energy_above_hull_meV_per_atom": 0, "magnetic_order": "none"}, "notes_on_the_results": {"notes": ["Aligned by the mean electrostatic potential, HSE06's valence-band top lies 0.63 eV below r²SCAN's, and its conduction-band bottom 0.37 eV above r²SCAN's, whose gap is 4.46 eV with the supercell's settings. Unless it is said below, a deep level stays put while those edges move, so its depth changes by that edge's shift.", "At a charge of +1, it has 1 Se at 2.27 Å, 1 Cd at 2.68 Å and 3 K at 2.96 to 3.19 Å, where O had 1 Se at 1.70 Å, 1 Cd at 2.32 Å and 3 K at 2.80 to 3.05 Å. At a charge of 0, with one unpaired electron and 47% of the atoms' spin on one Se, it has 1 Cd at 2.52 Å, 1 Se at 2.69 Å, 3 K at 2.82 to 3.11 Å and 3 O at 3.00 to 3.06 Å, where O had 1 Se at 1.70 Å, 1 Cd at 2.32 Å, 3 O at 2.67 to 3.03 Å and 3 K at 2.80 to 3.05 Å, and lies 0.3 Å off the site. At a charge of −1, it has 1 Cd at 2.47 Å, 3 K at 2.79 to 3.03 Å, 1 Se at 2.91 Å and 2 O at 2.96 to 2.98 Å, where O had 1 Se at 1.70 Å, 1 Cd at 2.32 Å, 2 O at 2.67 to 3.03 Å and 3 K at 2.80 to 3.05 Å, and lies 0.4 Å off the site, and one Se atom has moved 0.9 Å away from the defect's site.", "At a charge of +1 the defect can capture an electron from the conduction-band bottom, which frees 3.03 eV. The atoms then move, by 5.0 amu^½ Å in mass-weighted distance, and give 1.48 eV to phonons, so the emission peaks at 1.54 eV. Of that relaxation, 0.40 eV is the correction for the cell's size, mostly for the ions' polarisation beyond it. The motion and its forces are only those within the cell. By the forces that set off that motion, the phonons' mean energy is 55 meV, and so the Huang–Rhys factor is 27. That makes the band 0.67 eV wide at half its height in the cold, and 0.76 eV at 300 K. The two states' parabolas cross 0.40 eV up, which is the classical barrier to capture without light. Any error in HSE06's gap passes into these energies. Stiff modes rule the phonons' mean energy, so the Huang–Rhys factor is a lower bound. The electron is taken from its band's edge, though by this method it first traps itself in this crystal, by 1.00 eV, which would lower the zero-phonon line by as much. In our tests in GaN, this method's emission peaks were 0.15 to 0.9 eV too low.", "Cl₂ and O₂ are taken as no richer than at 1000 K and 1 bar, and all else is at 0 K. With the Fermi level less than 0.16 eV above the valence-band top its energy is below zero, so it would form until it had pushed the Fermi level back. The supercell's shape and volume were held, and the strain around this Cl reaches its images, so the formation energies may be too high or too low.", "Only the nearest neighbours are listed, so longer bonds may be left out. HSE06 often makes so wide a gap too narrow, by a few tenths of an eV or, in the widest, by over 2 eV, so levels may lie further from one edge or both than is given, and one just inside the true gap may be missed. The edges' error also passes into the formation energies of charged states, and of those with a shallow or localised carrier."], "on_the_method": {"known_error": "Twenty donors' levels were 0.15 eV from measured ones on average, but the seven deeper than 0.1 eV were 0.4 off and the worst 1.4; formation energies were 0.5 eV off for Schottky and Frenkel pairs, nearly all in halides, and a like calculation of neutral oxygen vacancies was 0.8 eV off."}}, "run_times": {"this_property": ["Our DFT code, r²SCAN single point (11 atoms, 4×4×4 k-mesh): 6 s on 4 vCPUs (Intel Xeon).", "Our DFT code, HSE06 single point with band energies (11 atoms, 36 k-points, bands at 3 k-points): 32 s on 16 vCPUs (Intel Xeon).", "Our DFT code, r²SCAN single point with band energies (11 atoms, 100 k-points, bands at 4 k-points): 9 s on 4 vCPUs (Intel Xeon).", "Our DFT code, r²SCAN DFPT Γ-point phonons, permittivity and Born charges with their ground state (11 atoms, 4×4×4 k-mesh, further k-points of its own for the field's response): 27 s on 16 vCPUs (Intel Xeon).", "pydefect, finite-size charge corrections, 10 runs: 2 to 3 s each on 4 vCPUs, summing to 23 s.", "Its runs, timed or not, include those on the perfect crystal, and any on an element, but not those behind its hull of competing phases."]}}